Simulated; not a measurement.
{"formula": "SrSnIrO6", "space_group": "P-31c", "property": "electric field gradients and quadrupole couplings", "method": {"name": "r²SCAN", "program": "dft", "known_error": "These runs use the DFT code's usual PAW data, as the ground state did."}, "notes": ["The gradients are for atoms at rest. Vzz is the tensor's principal value of largest size. A coupling is the size of eQVzz/h, for the isotope's tabulated quadrupole moment Q (Stone, IAEA, INDC(NDS)-0833, 2021).", "Spin–orbit coupling is left out, which can move the gradients at and beside Sn and Ir. In our tests it moved some heavy elements' by next to nothing, and Bi's in Bi₂Se₃ by over half.", "The gradient at Ir depends on how its open d shell is filled, which spin–orbit coupling, left out here, can change. In our tests on four salts of Fe with nearly degenerate d orbitals, the splittings were mostly 1.6 to 3 times too large.", "The remaining notes are on the crystal's structure and ground state.", "The magnetic orders were compared without spin–orbit coupling, which is strong on Ir, and can change which is lowest.", "r²SCAN can choose the wrong magnetic order, or give one to a crystal that really has none."], "caution": "The crystal's structure or ground state is in some doubt; see the notes after the results.", "structure": {"cell": {"a": 5.324, "c": 10.636}, "sites": [["Sr", "2b", 0, 0, 0], ["Sn", "2c", "1/3", "2/3", 0.25], ["Ir", "2d", "2/3", "1/3", 0.25], ["O", "12i", 0.0195, 0.3833, 0.6477]], "relaxed_in": "r²SCAN", "starting_structure": "a calculated one from the Alexandria database"}, "values": {"sites": {"Sr": {"Vzz_1e21_V_per_m2": -3.14, "asymmetry": 0.07, "isotope": "87Sr", "quadrupole_coupling_size_MHz": 23.2, "highest_NQR_line_MHz": 3.86}, "Sn": {"Vzz_1e21_V_per_m2": 6.19, "asymmetry": 0.05}, "Ir": {"Vzz_1e21_V_per_m2": 2.16, "asymmetry": 0.37, "Vzz_axis": "at 47° to its shortest bond (to O)", "isotope": "191Ir", "quadrupole_coupling_size_MHz": 42.7, "highest_NQR_line_MHz": 21.8}, "O": {"Vzz_1e21_V_per_m2": 7.09, "asymmetry": 0.42, "isotope": "17O", "quadrupole_coupling_size_MHz": 4.39, "highest_NQR_line_MHz": 1.27}}}, "ground_state": {"method": "r²SCAN", "program": "dft", "energy_above_hull_meV_per_atom": 29, "magnetic_order": "antiferromagnetic", "kind_of_order_is_decided_in_this_method": null}, "notes_on_the_results": {"notes": ["By Löwdin's projections in the DFT code, Ir's d orbitals hold 6.53 electrons, and dxy + dx²−y² − (dxz + dyz)/2 − dz² is −0.01, with z along the axis of Vzz. These counts move charge from anions to cations, so they compare only between sites with like neighbours, and to about 0.03 electron. A positive imbalance makes Vzz more positive, but uneven p orbitals, which aren't counted, often outweigh it.", "The gradient at Ir is less sure than the known error says.", "The gradients are those of the magnetic state, whose order, uneven filling of the orbitals or slight distortion can give a site a gradient or an asymmetry that the structure's symmetry forbids. Where it makes a site's atoms differ, the largest is given. Vzz runs from +6.85 to +7.09 at O. An NQR line leaves out the hyperfine field of that order, which would split it.", "The remaining notes are on the crystal's structure and ground state.", "The magnetic order is undecided, since the states that were compared may fill their orbitals differently.", "Without a U, the gap in r²SCAN of a compound with moments on an open d shell can be several times too narrow.", "We don't give a verdict on whether the magnetic order is decided, which is in doubt."]}, "run_times": {"this_property": ["r²SCAN single point with electric field gradients (36 atoms, 72 k-points, spin-polarised): 73 s on 16 vCPUs (Intel Xeon).", "r²SCAN single point (36 atoms, 72 k-points, spin-polarised): 40 s on 16 vCPUs (AMD EPYC).", "Together these used 30 vCPU-minutes."]}}